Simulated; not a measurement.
{"formula": "BaO", "space_group": "Fm-3m", "property": "relaxed structure and ground state", "method": {"name": "RPBE", "program": "dft", "in_general": "The crystal is relaxed with density functional theory in a plane-wave PAW code, using RPBE, a GGA functional, with spin. DFT starts from a learned potential's guess (PET-MAD or PET-OMat) where that lies near the starting structure, and from the starting structure too where the guess goes far. A few collinear magnetic orders are tried wherever a moment survives, and the relaxation keeps the starting symmetry unless such an order lowers it. All this is at 0 K, for perfectly ordered crystals, without zero-point energy, spin–orbit coupling, a Hubbard U or long-range dispersion forces."}, "structure": {"cell": {"a": 5.641}, "sites": [["Ba", "4a", 0, 0, 0], ["O", "4b", 0.5, 0.5, 0.5]], "relaxed_in": "RPBE", "starting_structure": "a measured one from the Crystallography Open Database", "before_relaxation": {"space_group": "Fm-3m", "cell": {"a": 5.523}, "sites": [["Ba", "4a", 0, 0, 0], ["O", "4b", 0.5, 0.5, 0.5]]}}, "values": {"volume_Å3_per_atom": 22.43, "density_g_per_cm3": 5.67, "formation_energy_eV_per_atom": -2.362, "band_gap_eV": 2.32, "least_direct_gap_eV": 2.32, "magnetic_order": "none"}, "measured": ["Measured at an unlisted temperature: a = 5.523 Å (Wyckoff, Crystal Structures, volume 1, 1963; COD 9008599). That cell is probably in the old kX units, and so may be 0.2% too short. The relaxed volume is 6.5% larger."], "notes_on_the_results": {"notes": ["Relaxed BaO: space group Fm-3m, 2 atoms in the primitive cell, 22.43 Å³ per atom, 5.67 g/cm³", "Neighbours: Ba has 6 O at 2.82 Å [BaO₆ octahedron]. O has 6 Ba at 2.82 Å. The shortest Ba–Ba distance is 3.99 Å.", "Formation energy: −2.362 eV per atom, from bcc Ba (space group Im-3m) and O₂ molecules.", "Magnetism: no moments survive from a start with parallel spins.", "Band gap (RPBE): 2.32 eV, direct, at X."]}, "run_times": {"this_calculation": ["The learned potential PET-MAD, first guess at the structure, which DFT may not use (2 atoms): 9 s on 4 vCPUs (AMD EPYC).", "RPBE single point, 2 runs (2 atoms): 1 s (6×6×6 k-mesh, spin-polarised) and 1 s (1,024 k-points) on 4 vCPUs (Intel Xeon).", "RPBE relaxation (2 atoms, 6×6×6 k-mesh, 6 steps): 2 s on 4 vCPUs (Intel Xeon).", "RPBE single point with band energies, 3 runs (2 atoms, 6×6×6 k-mesh): from 1 s (bands at 68 k-points) to 5 s (bands at 17 k-points) on 4 vCPUs (Intel Xeon), summing to 7 s.", "Together these used 80 vCPU-seconds."]}}